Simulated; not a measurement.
{"formula": "ZrPtGe", "space_group": "Pnma", "property": "surface energy and work function", "of": {"face": "(2 1 0)", "termination": "Ge, with Zr at 0.16 Å beneath it as cut"}, "method": {"name": "r²SCAN on a slab", "program": "dft", "known_error": "In our r²SCAN tests, work functions were 0.2 eV too low on average and up to 0.7 (37 faces of 16 crystals), and five elements' mean surface energies within 21% of measurement; compounds' are untested."}, "notes": ["The surface stress is rough: in our test on one face of a metal, it went from 0.8 to 1.9 N/m with the mesh and the thickness.", "The slab is bare and stoichiometric. A learned potential (PET-OMat) chose its cut and starting positions, from which r²SCAN relaxed it. A reconstruction may have been missed, and no other thickness was tried.", "The values leave out spin–orbit coupling.", "The remaining notes are on the crystal's structure and ground state.", "A real form can lie above another if it is made at high pressure or temperature. DFT can also misrank two forms, as r²SCAN puts rutile above anatase, and hcp Co above bcc."], "structure": {"cell": {"a": 6.694, "b": 3.987, "c": 7.699}, "sites": [["Zr", "4c", 0.0271, 0.25, 0.1831], ["Pt", "4c", 0.1443, 0.25, 0.5642], ["Ge", "4c", 0.2543, 0.25, 0.8791]], "relaxed_in": "r²SCAN", "starting_structure": "a measured one from the Crystallography Open Database", "slab": {"atoms": 60, "thickness_A": 12.8, "surface_cell": {"a": 7.7, "b": 10.41, "gamma": 90.0}}}, "values": {"surface_energy_J_per_m2": 1.55, "work_function_eV": 4.35, "tensile_surface_stress_averaged_over_directions_N_per_m": 2.2, "outer_atoms_move_out_from_slab_middle_A": {"Ge": 0.07}}, "ground_state": {"method": "r²SCAN", "program": "dft", "energy_above_hull_meV_per_atom": 58, "magnetic_order": "none"}, "notes_on_the_results": {"notes": ["The cut breaks 15.0 Zr–Pt (3.01 to 3.19 Å), 10.0 Pt–Ge (2.54 to 2.65 Å), 10.0 Zr–Ge (2.78 to 2.90 Å), 7.5 Zr–Zr (3.47 to 3.50 Å) and 2.5 Pt–Pt (2.95 Å) bonds per nm², for the two new faces together.", "The remaining notes are on the crystal's structure and ground state.", "The crystal lies 58 meV per atom above another structure of this formula, one built by analogy with a form of TiPtGe, in space group F-43m."]}, "run_times": {"this_property": ["The learned potential PET-OMat, first guess at the structure, which DFT may not use (12 atoms): 9 s on 4 vCPUs (AMD EPYC).", "The learned potential PET-OMat, screening and relaxations of candidate slabs, 3 runs (at most 112 atoms): from 43 s (1 face) to 3.0 min (13 faces) on 16 vCPUs (AMD EPYC), summing to 4.5 min.", "r²SCAN relaxation in a fixed cell, 3 runs (cell with vacuum): from 23 s (24 atoms, 50 k-points, 7 steps) to 3.0 min (60 atoms, 20 k-points, 5 steps) on 16 vCPUs, summing to 3.9 min.", "r²SCAN single point (60 atoms, 48 k-points, cell with vacuum): 6 s on one H100 GPU.", "r²SCAN single point, 3 runs: from 92 s (12 atoms, 1,120 k-points) to 3.4 min (24 atoms, 112 k-points, cell with vacuum) on 4 vCPUs (Intel Xeon), summing to 7.3 min.", "r²SCAN single point, 2 runs: 18 s (12 atoms, 1,134 k-points) and 31 s (24 atoms, 126 k-points, cell with vacuum) on 16 vCPUs (AMD EPYC).", "Together these used 2.9 vCPU-hours and 6 s of an H100.", "These runs were for 3 cuts of its faces together."]}}